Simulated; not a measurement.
{"formula": "Ni2VTe2Se", "space_group": "P2_1/m", "property": "magnetic ground state among collinear orders", "method": {"name": "r²SCAN+rVV10", "program": "dft", "known_error": "On metals of V to Ni other than oxides and halides in our tests, it told rightly whether a magnet has a net moment or is an antiferromagnet in 82 of 96, made strong magnets' net moments 14% too large on average, and gave moments to 13 of 22 that have no magnetic order. Its competing phases and elements may have used any of our builds. Put on one zero, their energies agreed within 0.13 meV per atom in nine of ten, but about one magnetic run in fifty ended in another state."}, "notes": ["The moments are spins alone, and a site's is that within a sphere whose radius is about 0.4 of its atom's shortest bond.", "A label such as Ni2 counts that element's sites, in the structure's order.", "The values with spin–orbit coupling rest on a further run, with no atom moved and the spins started along c. All the others leave it out.", "Plain r²SCAN's moments in the antiferromagnetic metals that we tested were about right where the measured ones are large, but 1 to 2 μB too high where those are about 2 μB or less. Plain r²SCAN also gives moments, small or large, to many metals that have no magnetic order.", "Without a U, r²SCAN+rVV10 can turn an insulating sulfide or selenide with moments into a metal, as r²SCAN did GaV₄S₈ in our tests, though most such metals had no gap in HSE06 either."], "caution": "Some of these results are doubtful; see the notes after them.", "structure": {"cell": {"a": 7.339, "b": 3.648, "c": 10.133, "beta": 109.42}, "sites": [["Ni", "2e", 0.0428, 0.25, 0.4359], ["Ni", "2e", 0.5877, 0.25, 0.089], ["V", "2e", 0.2127, 0.25, 0.7025], ["Te", "2e", 0.5889, 0.25, 0.8382], ["Te", "2e", 0.7163, 0.25, 0.493], ["Se", "2e", 0.923, 0.25, 0.1896]], "relaxed_in": "r²SCAN+rVV10", "starting_structure": "a calculated one from the Open Quantum Materials Database"}, "values": {"magnetic_order": "antiferromagnetic", "kind_of_order_is_decided_in_this_method": true, "net_moment_μB_per_formula_unit": 0.0, "site_moments_μB": {"Ni2": [0.41, -0.41], "V": [1.21, -1.21], "Te1": [0.06, -0.06], "Se": [0.07, -0.07]}, "with_spin_orbit": {"sizes_of_spin_moments_μB": {"Ni": {"from": 0.01, "to": 0.42}, "V": 1.22}}, "without_it_on_the_same_k_points": {"sizes_of_spin_moments_μB": {"Ni": {"from": 0.01, "to": 0.42}, "V": 1.21}}, "list_of_orders": [{"order": "the ground state's order (spins opposed in none of the Ni2–Ni2 pairs at 2.59 Å, all of the Ni2–V pairs at 2.81 Å, all of the V–V pairs at 4.62 Å and all of the Ni2–V pairs at 6.94 Å)", "energy_meV_per_magnetic_atom": -13.7}, {"order": "spins opposed in none of the Ni2–Ni2 pairs at 2.59 Å, all of the Ni2–V pairs at 2.81 Å, all of the V–V pairs at 4.62 Å and none of the Ni2–V pairs at 6.94 Å", "energy_meV_per_magnetic_atom": -12.3}, {"order": "spins opposed in none of the Ni2–Ni2 pairs at 2.59 Å, all of the Ni2–V pairs at 2.81 Å, none of the V–V pairs at 4.62 Å and none of the Ni2–V pairs at 6.94 Å (0.3 μB on Ni)", "energy_meV_per_magnetic_atom": -2.6}, {"order": "spins opposed in all of the Ni2–Ni2 pairs at 2.59 Å, all of the Ni2–V pairs at 2.81 Å, all of the V–V pairs at 4.62 Å and none of the Ni2–V pairs at 6.94 Å", "energy_meV_per_magnetic_atom": -0.5}, {"order": "spins opposed in none of the Ni2–Ni2 pairs at 2.59 Å, all of the Ni2–V pairs at 2.81 Å, none of the V–V pairs at 4.62 Å and all of the Ni2–V pairs at 6.94 Å (0.3 μB on Ni)", "energy_meV_per_magnetic_atom": 0}]}, "ground_state": {"method": "r²SCAN+rVV10", "program": "dft", "energy_above_hull_meV_per_atom": 66}, "notes_on_the_results": {"notes": ["By their coarse meshes of k-points, the list's energies can be several meV off.", "Spins are parallel out to 3.65 Å, and opposed in all of the V–V pairs at 4.62 Å and in none at 6.37 Å. The spins form (001) layers 3.9 to 5.7 Å apart, two up and two down.", "This is the lowest state found from 45 collinear starts. The list's distances and energies, per V, are from rougher runs with fewer k-points, on the structure relaxed from parallel spins. With the two compared states relaxed and with the full k-points, this state lies 15.2 meV per V below the state that parallel spins led to. Some spins of a parallel start turned over by themselves, so there is no relaxed parallel state to compare with. The list leaves out further states, from −0.4 up."]}}